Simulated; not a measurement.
{"formula": "La2Ir2Sn", "space_group": "Immm", "property": "plasma frequency and Fermi velocity", "method": {"name": "r²SCAN", "program": "The DFT code and BoltzTraP2 26.3.1", "known_error": "In our tests on 28 metals, its plasma frequencies missed the measured ones by 13% in the median and were mostly too high, most of all in the magnets Fe and FeSn, at 1.7 and 2.6 times the measured."}, "notes": ["BoltzTraP2 interpolated the bands from 283 irreducible k-points. The sums over the Fermi surface are at 300 K, without spin–orbit coupling. The plasma frequency is Drude's, unscreened. All electrons are taken to have one mean free path λ, which isn't calculated. Correlations that make electrons heavier are left out."], "values": {"plasma_frequency_eV": 3.41, "rms_fermi_velocity_1e5_m_per_s": 3.9, "resistivity_times_mean_free_path_1e-16_ohm_m2": 17.8, "lowest_plasma_frequency_eV": 2.93, "highest_plasma_frequency_eV": 4.03, "resistivity_times_mean_free_path_along_best_axis_1e-16_ohm_m2": 12.8, "resistivity_times_mean_free_path_along_worst_axis_1e-16_ohm_m2": 23.5}, "structure": {"cell": {"a": 4.47, "b": 5.961, "c": 8.933}, "sites": [["La", "4i", 0, 0, 0.2925], ["Ir", "4g", 0, 0.2835, 0], ["Sn", "2b", 0, 0.5, 0.5]], "relaxed_in": "r²SCAN", "starting_structure": "a guess, made by putting other elements into a known structure and scaling its cell"}, "ground_state": {"method": "r²SCAN", "program": "dft", "energy_above_hull_meV_per_atom": 58, "magnetic_order": "none"}, "notes_on_the_results": {"notes": ["The plasma frequency is 4.03 eV along a, 3.18 along b and 2.93 along c, with a root mean square of 3.41. On their own k-mesh, these sums have 0.70 states per eV and atom at the Fermi level.", "The resistivity times λ is 12.8 × 10⁻¹⁶ Ω m² along a, 20.8 along b and 23.5 along c, with a harmonic mean of 17.8.", "The remaining notes are on the crystal's structure and ground state.", "The crystal lies 58 meV per atom above another structure of this formula, one from OQMD in space group C2/c."]}, "run_times": {"this_property": ["r²SCAN single point with band energies, 2 runs (5 atoms, 576 k-points): 40 s (bands at 136 k-points) and 45 s (bands at 283 k-points) on 4 vCPUs (Intel Xeon).", "r²SCAN single point with band energies (5 atoms, 576 k-points, bands at 320 k-points): 8 s on 16 vCPUs (AMD EPYC).", "BoltzTraP2, band interpolation and Boltzmann transport, 2 runs (5 atoms, 4 bands): 6 s (136 irreducible k-points) and 7 s (283 irreducible k-points) on 4 vCPUs (AMD EPYC).", "Together these used 8.7 vCPU-minutes."]}}